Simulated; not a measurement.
{"property": "migration barrier, by several methods", "host": "Si2N2O", "host_structure": "orthorhombic", "defect": "interstitial Mg", "charge": 2, "unpaired_electrons": 0, "definition": "The highest point of the lowest path that was found on which the guest can travel without end in at least one direction, counted from the defect's lowest form (a form is a relaxed local minimum), at a fixed charge and spin. As for diffusion in equilibrium, the path needn't pass through that form, though a guest that starts there has to get out of it first. The guest may take a host atom's site while that atom stays beside it (within 3.3 Å for the lowest form, unless the path has a lower one, and about 4.7 Å on the way, or 0.3 Å more in the larger cell). It leaves out the energy to form the defect, and any trapping at others. That path is r²SCAN's, for travel along [0 0 1]. Only this charge was tried. It needn't be the stable one at a given Fermi level.", "in_every_method": "The structures are r²SCAN's, in fixed supercells on the host's r²SCAN lattice, and the other methods' values are at those. A method shares the doubts of those that it builds on. There is no zero-point, thermal or spin–orbit term, and the two functionals have no added dispersion term. The values are for supercells with no spin polarisation, and a state with opposite moments on two parts of the defect can be lower. A charged cell has a uniform background, and no correction, which would nearly cancel in a barrier.", "check_against_measurements": "The only measured barriers of interstitials in oxides were of H, Li and He in TiO₂, SnO₂ and In₂O₃. The methods agreed far better with each other than with those. The search can miss a lower form or path, which no later method would mend, and a measured barrier can include trapping or be along a harder direction.", "methods": [{"method": "r²SCAN", "program": "dft", "how": "Plane-wave PAW DFT, on the host's r²SCAN lattice, with the supercell fixed and all atoms free. Forms were relaxed from many starts and joined by climbing-image elastic bands, in r²SCAN at 420 eV, in 80 sites with one mean-value k-point. The search then went on from its low forms and hops in 240 sites with the Γ point. In all it took 82 relaxations and 35 bands in r²SCAN. r²SCAN's barrier is from single points on the deciding structures, at 520 eV with one mean-value k-point. Those runs were made earlier, and aren't among the times below.", "known_error": "It missed 5 measured barriers in oxides by 0.42 eV on average (at worst 1.16 too low).", "barrier_eV": 0.62}, {"method": "HSE06", "program": "dft", "how": "r²SCAN's value, plus the change from r²SCAN to HSE06 in self-consistent single points, in 80 sites at 520 eV with one mean-value k-point.", "known_error": "It missed 5 measured barriers in oxides by 0.44 eV on average (at worst 1.17 too low).", "barrier_eV": 0.58}, {"method": "RPA+ on r²SCAN's orbitals", "program": "dft", "how": "r²SCAN's value, plus the change from r²SCAN to exact exchange with random-phase correlation and a local short-range correction, evaluated once on r²SCAN's orbitals. That is for the whole cell of 80 sites at 500 eV, without the cores' correlation, at the one k-point (½, ½, 0).", "known_error": "It missed 5 measured barriers in oxides by 0.47 eV on average (at worst 1.16 too low). Another k-point moved its change by up to 0.24 eV in a test with a small gap, and by 0.03 or less in four others.", "barrier_eV": 0.72, "each_run_with_its_scf": ["7.9 minutes on 32 vCPUs, with 16 GiB", "7.4 minutes on 32 vCPUs, with 16 GiB"]}, {"method": "RPA+ on HSE06's orbitals", "program": "dft", "how": "HSE06's value, plus the change from HSE06 to exact exchange with random-phase correlation and a local short-range correction, evaluated once on HSE06's orbitals. That is for the whole cell of 80 sites at 500 eV, without the cores' correlation, at the one k-point (½, ½, 0).", "known_error": "It missed 5 measured barriers in oxides by 0.47 eV on average (at worst 1.16 too low). Other k-points moved its change by up to 0.05 eV in five hops in Si and Ge.", "barrier_eV": 0.71, "each_run_with_its_scf": ["9.7 minutes on 32 vCPUs, with 24 GiB", "10.7 minutes on 32 vCPUs, with 24 GiB"]}, {"method": "CCSD(T) embedded in RPA+", "program": "dft", "how": "The value in RPA+ on HSE06's orbitals, plus the change when coupled cluster with singles, doubles and perturbative triples replaces it for 48 electrons on and around 1 Mg, 3 O and 2 N, in the same cell and at the same k-point. It keeps about 8 to 11 virtual natural orbitals for each occupied one, with an MP2 correction for more. The rest of the crystal stays in RPA+.", "known_error": "It missed 5 measured barriers in oxides by 0.46 eV on average (at worst 1.13 too low). A larger region or more virtual orbitals moved it by up to 0.03 eV in five simple closed-shell hops.", "barrier_eV": 0.69, "each_run_with_its_scf_and_rpa": ["25.1 minutes on 32 vCPUs, with 28 GiB", "25.1 minutes on 32 vCPUs, with 27 GiB"]}], "warnings_in_those_runs": {"correlation_precision": "With these settings, the correlated method runs partly below double precision."}, "structures": {"about": "r²SCAN's places in the smaller cell, in Å, of the atoms near the change, at the minimum and then at the saddle, where like atoms are paired by nearness. The saddle needn't lie beside the minimum, so the arrows needn't show a single hop, and an atom's periodic image may be nearer to the guest than the place that is shown. A star marks CCSD(T)'s region.", "unit_cell_ang": [[8.884, 0.0, 0.0], [0.0, 5.501, 0.0], [0.0, 0.0, 4.856]], "supercell_ang": [[8.884, -5.501, 0.0], [8.884, 5.501, 0.0], [0.0, -5.501, 9.712]], "atoms": ["Mg* 0.00 0.00 0.00 → 0.00 -0.64 1.19", "O* 0.00 0.74 2.13 → 0.00 0.89 2.39", "O* 0.00 -2.14 0.02 → 0.00 -2.29 0.05", "N* -1.86 1.20 -0.50 → -1.87 1.24 -0.54", "N* 1.86 1.20 -0.50 → 1.88 1.24 -0.54", "O* 0.00 0.67 -2.27 → 0.00 0.76 -2.50", "N 2.50 -0.14 1.86 → 2.27 -0.18 1.81", "N -2.50 -0.13 1.86 → -2.27 -0.18 1.81", "Si -1.58 1.12 2.61 → -1.62 1.20 2.66", "Si 1.58 1.12 2.61 → 1.63 1.20 2.66", "Si -1.59 -2.71 0.22 → -1.63 -2.77 0.18", "Si 1.59 -2.72 0.22 → 1.63 -2.77 0.18", "N -2.50 -1.46 -0.56 → -2.49 -1.49 -0.56", "N 2.50 -1.47 -0.56 → 2.50 -1.49 -0.56", "Si -2.96 0.02 0.21 → -2.86 0.03 0.17", "Si 2.96 0.02 0.21 → 2.87 0.03 0.17", "Si 1.60 1.11 -2.24 → 1.56 1.12 -2.25", "Si -1.60 1.11 -2.24 → -1.56 1.12 -2.25", "N -1.94 -2.87 1.88 → -1.91 -2.87 1.87", "N 1.94 -2.87 1.88 → 1.91 -2.87 1.87", "O 0.00 3.06 -0.05 → 0.00 3.13 0.02", "Si -1.58 2.80 0.22 → -1.58 2.79 0.20", "Si 1.58 2.80 0.22 → 1.58 2.79 0.20"]}, "run_times": ["r²SCAN single point, in the DFT code, 2 runs (81 atoms): 6 to 7 s each on 16 vCPUs (AMD EPYC).", "HSE06 single point, in the DFT code, 2 runs (81 atoms): 23 to 26 s each on 16 vCPUs (AMD EPYC).", "RPA+ single point on r²SCAN's orbitals, in the DFT code, 2 runs (81 atoms): 446 to 474 s each on 32 vCPUs (AMD EPYC).", "RPA+ single point on HSE06's orbitals, in the DFT code, 2 runs (81 atoms): 585 to 645 s each on 32 vCPUs (AMD EPYC).", "CCSD(T) within RPA+ single point on HSE06's orbitals, in the DFT code, 2 runs (81 atoms): 1,508 s each on 32 vCPUs (AMD EPYC)."]}